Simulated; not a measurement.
{"formula": "BiNi2SnO6", "space_group": "R3", "property": "orbital make-up of the electronic states", "method": {"name": "r²SCAN+U (U = 2.4 eV on Ni), with Löwdin's projections of the states", "program": "our DFT code", "known_error": "In our tests on eleven compounds of Cr to Ni, VASP's U, which acts on other orbitals than our DFT code's, gave the d states 1 to 9 points more of the valence edge, in one made the lowest empty state another band's, and moved the d states' centre up by up to 0.4 eV and the anion's p down by up to 0.6 in the five where those were compared, while another choice of orbitals often changes a share by 10 to 60% of itself."}, "notes": ["Our DFT code projects the states on free atoms' orbitals, made orthogonal by Löwdin's method, and our own script averages over energy, so counts and shares are approximate.", "A shell's centre is the mean energy of the middle 80% of its filled states, over all its element's atoms, and its marks are the means around their 10% and 90% points. Its count includes its share of the bonds, so a formally empty shell has one too.", "What a shell has below the lowest energy that is counted, as in the 2s bands of N, O and F, is left out, so its count can be short.", "Energies are from the valence-band top, and states are counted down to −12 eV, or −17 for Bi 6s and Sn 5s. A shell may have gaps between its marks, so its centre is a mean and needn't be a level. Weight in a distant band can pull a mark far out, and the centre too.", "The U lowers the filled states of the shell that it acts on and raises the empty ones, so these figures depend on its size.", "The shares of the highest filled and the lowest empty state are means over any states that are degenerate with them. Those within 0.3 eV can differ, since a flatter band nearby can outweigh that state.", "The rest of the states lies in shells that aren't named, such as most elements' outer s, or in no orbital, as between the atoms. Most metals' empty p shells aren't projected on, so their neighbours' counts and shares take in part of that weight.", "These states are calculated without spin–orbit coupling, which would split Bi 6p and Sn 5p.", "The remaining notes are on the crystal's structure and ground state.", "In our tests on oxides of divalent Mn or Ni, the gap in r²SCAN with a U was mostly too narrow, by up to 1.8 eV.", "r²SCAN+U can choose the wrong magnetic order, or give one to a crystal that really has none."], "caution": "The crystal's structure or ground state is in some doubt; see the notes after the results.", "structure": {"cell": {"a": 5.344, "c": 14.21}, "sites": [["Bi", "3a", 0, 0, 0], ["Ni", "3a", 0, 0, 0.2099], ["Ni", "3a", 0, 0, 0.7147], ["Sn", "3a", 0, 0, 0.5077], ["O", "9b", 0.0272, 0.3552, 0.7819], ["O", "9b", 0.0644, 0.703, 0.2778]], "relaxed_in": "r²SCAN+U (U = 2.4 eV on Ni)", "starting_structure": "a calculated one from the Alexandria database"}, "values": {"filled_shells": {"Bi 6s": {"electrons_per_atom": 1.5, "centre_eV": -8.87, "lower_mark_eV": -10.5, "upper_mark_eV": -0.8}, "Bi 6p": {"electrons_per_atom": 1.2, "centre_eV": -4.92, "lower_mark_eV": -6.7, "upper_mark_eV": -2.5}, "Ni 3d": {"electrons_per_atom": 8.2, "centre_eV": -3.21, "lower_mark_eV": -5.8, "upper_mark_eV": -1.5}, "Sn 5s": {"electrons_per_atom": 0.7, "centre_eV": -7.13, "lower_mark_eV": -8.4, "upper_mark_eV": -3.8}, "Sn 5p": {"electrons_per_atom": 0.9, "centre_eV": -4.86, "lower_mark_eV": -6.3, "upper_mark_eV": -2.4}, "O 2p": {"electrons_per_atom": 5.1, "centre_eV": -3.53, "lower_mark_eV": -6.3, "upper_mark_eV": -1.3}}, "shares_within_0.3_eV_of_the_valence_band_top_percent": {"O 2p": 68, "Bi 6s": 20, "Ni 3d": 7, "Sn 5p": 1, "the rest": 3}, "shares_within_0.3_eV_of_the_conduction_band_bottom_percent": {"O 2p": 70, "Bi 6s": 18, "Ni 3d": 4, "Sn 5s": 1, "Sn 5p": 1, "Bi 6p": 1, "the rest": 6}, "shares_of_the_highest_filled_state_percent": {"O 2p": 67, "Bi 6s": 21, "Ni 3d": 8, "Sn 5p": 1, "the rest": 2}, "shares_of_the_lowest_empty_state_percent": {"O 2p": 68, "Bi 6s": 15, "Ni 3d": 4, "Sn 5s": 2, "Sn 5p": 1, "Bi 6p": 1, "the rest": 8}}, "ground_state": {"method": "r²SCAN+U", "program": "our DFT code", "energy_above_hull_meV_per_atom": 66, "magnetic_order": "antiferromagnetic"}, "notes_on_the_results": {"notes": ["The remaining notes are on the crystal's structure and ground state.", "The electrons with a U may settle in several states, and this is the lowest that a search found in this cell."]}, "run_times": {"this_property": ["Our DFT code, r²SCAN+U single point with density of states (20 atoms, 7×7×7 k-mesh, 12×12×12 k-mesh for the density of states, spin-polarised): 3.8 min on 16 vCPUs (AMD EPYC)."]}}